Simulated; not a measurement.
{"formula": "RbCoF3", "space_group": "Pm-3m", "property": "relaxed structure and ground state", "method": {"name": "PBE+U (U = 3.32 eV on Co)", "program": "dft", "in_general": "The crystal is relaxed with density functional theory in a plane-wave PAW code, using PBE+U, with spin. That is PBE, a GGA functional, with Dudarev's U of 2.4 eV on V, 2.8 eV on Cr, 3.9 eV on Mn, 3.5 eV on Fe, 3.32 eV on Co, 6.2 eV on Ni, 4.38 eV on Mo and 6.2 eV on W. DFT starts from a learned potential's guess (PET-MAD or PET-OMat) where that lies near the starting structure, and from the starting structure too where the guess goes far. A few collinear magnetic orders are tried wherever a moment survives, and the relaxation keeps the starting symmetry unless such an order, or an order of the orbitals, lowers it. All this is at 0 K, for perfectly ordered crystals, without zero-point energy, spin–orbit coupling or long-range dispersion forces. Each U acts on the metal's d orbitals, made orthogonal to its neighbours' orbitals. The values are those that Wang et al. use (2021, Sci. Rep. 11, 15496), but we refitted V's, Cr's and Fe's to measured enthalpies, since theirs act on other orbitals and are too strong on these. With a U the d electrons can settle in several states, so the DFT code searches for the lowest within the cell. Where its orbitals have less symmetry than the crystal, the atoms are free to follow.", "caveats": ["The reference energies of O₂, F₂, Cl₂ and each metal with a U, and most values of U, were fitted to measured formation enthalpies, which may have included this crystal's."]}, "structure": {"cell": {"a": 4.196}, "sites": [["Rb", "1a", 0, 0, 0], ["Co", "1b", 0.5, 0.5, 0.5], ["F", "3c", 0, 0.5, 0.5]], "relaxed_in": "PBE+U (U = 3.32 eV on Co)", "starting_structure": "a calculated one from the Materials Cloud three-dimensional crystals database, as copied in the data set Massive Atomic Diversity", "before_relaxation": {"space_group": "Pm-3m", "cell": {"a": 4.081}, "sites": [["Rb", "1a", 0, 0, 0], ["Co", "1b", 0.5, 0.5, 0.5], ["F", "3c", 0, 0.5, 0.5]]}}, "values": {"volume_Å3_per_atom": 14.77, "density_g_per_cm3": 4.53, "formation_energy_eV_per_atom": -2.64, "band_gap_eV": 3.59, "least_direct_gap_eV": 3.6, "magnetic_order": "antiferromagnetic", "net_spin_moment_μB_per_formula_unit": 0.0, "largest_atomic_spin_moment_μB": 2.62}, "notes_on_the_results": {"notes": ["Relaxed RbCoF₃: space group Pm-3m, 5 atoms in the primitive cell, 14.77 Å³ per atom, 4.53 g/cm³", "Neighbours: Rb has 12 F at 2.97 Å [RbF₁₂ cuboctahedron]. Co has 6 F at 2.10 Å [CoF₆ octahedron]. F has 2 Co at 2.10 Å (180° apart) and 4 Rb at 2.97 Å. The shortest Rb–Co distance is 3.63 Å.", "Formation energy: −2.640 eV per atom, from bcc Rb (space group Im-3m), Co's fitted energy and F₂'s fitted energy.", "Magnetism: antiferromagnetic, with no net moment. Spins are opposed in all of the Co–Co pairs at 4.20 Å and in none at 5.93 Å. The spins form alternating (111) layers, 2.4 Å apart. The pairs that F bridges at over 140° are Co–F–Co at 4.20 Å (180°), all opposed. The moments within atomic spheres, whose radii are about 0.4 of each atom's shortest bond and so grow with it, are Co ±2.62 μB.", "This is the lowest state found from six collinear starts. On the structure relaxed from parallel spins, rougher runs with fewer k-points give the states these energies in meV per Co, by the share of Co–Co pairs that are opposed: this order (all at 4.20 Å), −47; 2/3 at 4.20 Å, −32; 1/3 at 4.20 Å, −16.7; parallel, 0. With each relaxed and with the full k-points, this state lies 47 meV per Co below parallel spins. The list leaves out the state without moments, which lies at +2271.", "Occupations of the d shells' natural orbitals, out of 1 for each spin, with U = 3.32 eV on Co: Co, majority 1.00 × 3, 0.99 × 2 and minority 1.00 × 2, 0.09 × 2, 0.03.", "These electrons may settle in several states, and this is the lowest that a search found in this cell. Their orbitals have less symmetry than the starting structure, and the atoms were free to follow. A run that starts from free atoms' orbitals, with high parallel spins, ends instead in a metal. Before any relaxation, that lies 206 meV per atom above the lowest state that a search of the orbitals finds.", "Band gap (PBE+U): 3.59 eV, indirect. The least direct gap is 3.60 eV. That is in the zone of the magnetic cell, which is twice as large as the crystal's primitive cell and folds its bands."]}, "run_times": {"this_calculation": ["PBE+U single point, 4 runs (5 atoms, 128 k-points, spin-polarised): 5 to 22 s each on 4 vCPUs (Intel Xeon), summing to 47 s.", "PBE+U search for the lowest filling of the orbitals, 3 runs (spin-polarised, light settings): from 5 s to 2.5 min (both of those: 10 atoms, 16 k-points) on 4 vCPUs (Intel Xeon), summing to 2.9 min.", "PBE+U single point, 13 runs: from 3 s (5 atoms, 108 k-points, light settings) to 12 s (5 atoms, 128 k-points, spin-polarised) on 4 vCPUs, summing to 81 s.", "PBE+U relaxation, 4 runs (spin-polarised): from 6 s (5 atoms, 128 k-points, 4 steps) to 38 s (10 atoms, 4×4×4 k-mesh, 5 steps) on 4 vCPUs, summing to 72 s.", "PBE+U relaxation, 2 runs (10 atoms, spin-polarised): 6 s (7×7×7 k-mesh, 4 steps) and 34 s (245 k-points, 2 steps) on 16 vCPUs (AMD EPYC).", "PBE+U single point with band energies, 2 runs (10 atoms, 7×7×7 k-mesh, spin-polarised): 10 s (bands at 61 k-points) and 19 s (bands at 19 k-points) on 4 vCPUs.", "Together these used 37 vCPU-minutes."]}}